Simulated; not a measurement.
{"formula": "La6MnSb15", "space_group": "Imm2", "property": "Bader charges", "method": {"name": "r²SCAN+rVV10, with Bader's analysis of the density", "program": "our DFT code", "known_error": "In our tests on over 100 crystals, our DFT code's and VASP's mean charges of an element differed by 0.01 e in the median, and by about 0.3 e at most, in perchlorates, where our DFT code's match a calculation with all the electrons."}, "notes": ["Sites are numbered by element in the order of the structure's list, and are given only where an element's atoms differ by 0.05 e or more.", "A Bader charge is not an oxidation state: in a salt it's usually smaller, and in an alloy it also counts how the atoms share the space.", "Our own script averages the atoms' charges, and gives any maximum of the density on a bond between two like atoms of a non-metal or metalloid to those atoms.", "Electrons between the atoms, as in an electride, count as an atom's unless the density has a maximum there.", "The values leave out spin–orbit coupling.", "The remaining notes are on the crystal's structure and ground state.", "r²SCAN+rVV10 can give a metal moments that are too large, or that the real one lacks, and can choose the wrong order."], "caution": "The crystal's structure or ground state is in some doubt; see the notes after the results.", "values": {"mean_charges_e": {"La": 1.53, "Mn": 0.56, "Sb": -0.65}, "charges_of_unlike_sites_e": {"Sb1": -0.5, "Sb2": -0.1, "Sb3": -0.24, "Sb4": -1.02, "Sb5": -0.69, "Sb6": -0.45, "Sb7": -0.54, "Sb8": -0.52, "Sb9": -1.47, "Sb10": -0.6}, "mean_basin_volumes_Å3": {"La": 23.6, "Mn": 14.2, "Sb": 33.7}}, "structure": {"cell": {"a": 4.29, "b": 19.888, "c": 15.493}, "sites": [["La", "4d", 0, 0.1337, 0], ["La", "4d", 0, 0.1342, 0.2763], ["La", "4d", 0, 0.3223, 0.1353], ["Mn", "2a", 0, 0, 0.8574], ["Sb", "2a", 0, 0, 0.1439], ["Sb", "2b", 0, 0.5, 0.0464], ["Sb", "2b", 0, 0.5, 0.2359], ["Sb", "2b", 0, 0.5, 0.4723], ["Sb", "2b", 0, 0.5, 0.7776], ["Sb", "4d", 0, 0.1032, 0.4908], ["Sb", "4d", 0, 0.1188, 0.7791], ["Sb", "4d", 0, 0.2946, 0.3547], ["Sb", "4d", 0, 0.3017, 0.6374], ["Sb", "4d", 0, 0.3009, 0.9248]], "relaxed_in": "r²SCAN+rVV10", "starting_structure": "a calculated one from the Alexandria database"}, "ground_state": {"method": "r²SCAN+rVV10", "program": "our DFT code", "energy_above_hull_meV_per_atom": 2, "magnetic_order": "ferromagnetic", "kind_of_order_is_decided_in_this_method": false}, "notes_on_the_results": {"notes": ["The remaining notes are on the crystal's structure and ground state.", "The magnetic order is undecided, since the lowest states are too close to rank with confidence."]}, "run_times": {"this_property": ["Our DFT code, r²SCAN+rVV10 single point with Bader charges (22 atoms, 160 k-points, spin-polarised): 4.7 min on 16 vCPUs (Intel Xeon)."]}}